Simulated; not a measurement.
{"formula": "C3H3InO6", "space_group": "P6_3", "property": "point defect", "of": {"defect": "interstitial O"}, "method": {"name": "DD-RSH-CAM supercell at one k-point, with the atoms held where r²SCAN+rVV10 left them after a search in PBEsol, and corrected for its size", "program": "VASP 6.6.1, with our DFT code for the band gap and the permittivities, and pydefect 0.10.1 for the correction"}, "notes": ["Charges from +2 to −2 were calculated, in a supercell of 156 atoms whose images lie 12.5 Å apart. There, at one mean-value k-point, away from Γ, VASP relaxed 17 defect structures with PBEsol, and then, with r²SCAN+rVV10, the best at each charge that the defect held. A relaxation stops, often at its first step in the second functional, once it is predicted to gain under 4 meV more in the first or 8 meV in the second, and that gain is counted. One that runs out of steps may have up to 50 meV left. The size correction (after Kumagai and Oba) uses a static permittivity of 4.6 to 5.0 by axis.", "Only its likeliest places were calculated, so a lower one may have been missed.", "The remaining notes are on the crystal's structure and ground state.", "The gap in r²SCAN+rVV10 is typically 20 to 30% too narrow, by our tests."], "caution": "Some of these results are doubtful; see the notes after them.", "structure": {"cell": {"a": 12.521, "c": 6.734}, "sites": [["In", "6c", 0.0199, 0.3458, 0], ["H", "6c", -0.0148, 0.1419, 0.6744], ["H", "6c", 0.2039, 0.6971, 0.788], ["H", "6c", 0.2197, 0.5382, 0.268], ["C", "6c", 0.0802, 0.2182, 0.6601], ["C", "6c", 0.1251, 0.6066, 0.8239], ["C", "6c", 0.2243, 0.7639, 0.2827], ["O", "6c", 0.0196, 0.5775, 0.7601], ["O", "6c", 0.0477, 0.8485, 0.5531], ["O", "6c", 0.1124, 0.3187, 0.7478], ["O", "6c", 0.1469, 0.5374, 0.9313], ["O", "6c", 0.1555, 0.6815, 0.4043], ["O", "6c", 0.1736, 0.3647, 0.1812]], "relaxed_in": "r²SCAN+rVV10", "starting_structure": "a measured one from the Crystallography Open Database"}, "values": {"stable_charges": null, "transition_levels": null}, "ground_state": {"method": "r²SCAN+rVV10", "program": "our DFT code", "energy_above_hull_meV_per_atom": 130, "magnetic_order": "none"}, "notes_on_the_results": {"notes": ["VASP then ran DD-RSH-CAM on five of the defect's structures and on the perfect cell, with the atoms held. Those are the states that were stable in r²SCAN or might become so, and the hybrid hasn't tested any other charge. The valence-band top is the perfect cell's highest level, moved by r²SCAN's step from its k-point to the true top, and the gap of 9.9 eV is DD-RSH-CAM's by our DFT code. DD-RSH-CAM's share of exact exchange falls from 100% at short range to 40% at long range, which is the inverse of the crystal's electronic permittivity, and is half way between at 0.4 Å.", "Its levels in DD-RSH-CAM aren't settled, since not every run finished soundly.", "Counting from the valence-band top, the study from r²SCAN+rVV10's energies, in HSE06's gap of 6.8 eV, has (+1/0) at 0.96 eV; (0/−1) at 2.99 eV; (−1/−2) at 4.14 eV. That puts (+1/0) 5.85 eV, (0/−1) 3.82 eV and (−1/−2) 2.66 eV below HSE06's conduction-band bottom.", "These further numbers aren't settled. By DD-RSH-CAM's own states, at +1, 0, −1 and −2, (+1/0) lies 2.91 eV above the valence-band top, (0/−1) lies 4.91 eV below the conduction-band bottom and (−1/−2) lies 3.51 eV below the conduction-band bottom."], "on_the_method": {"known_error": "This sort of defect wasn't checked systematically, but donors' levels deeper than 0.1 eV were 0.4 eV from measured ones on average, and anion vacancies' 0.2 eV."}}, "run_times": {"this_property": ["Our DFT code, r²SCAN DFPT permittivity and Born charges with their ground state (78 atoms, 16 k-points, further k-points of its own for the field's response): 44 s on 16 vCPUs (Intel Xeon).", "Our DFT code, RPA@r²SCAN dielectric matrix at one q-point with its ground state (78 atoms, 2 k-points, 3,814 empty bands, 100 eV screening cutoff): 13 min on 16 vCPUs (Intel Xeon).", "Our DFT code, DD-RSH-CAM single point (78 atoms, 12 k-points): 4.2 min on 32 vCPUs (Intel Xeon).", "Our DFT code, r²SCAN single point, 2 runs (78 atoms): 17 s (16 k-points) and 25 s (54 k-points) on 16 vCPUs.", "Our DFT code, r²SCAN single point with band energies, 3 runs (78 atoms): from 13 s (16 k-points, bands at 3 k-points) to 29 s (16 k-points, bands at 28 k-points) on 16 vCPUs (AMD EPYC), summing to 61 s.", "Our DFT code, HSE06 single point (78 atoms, 12 k-points): 3.9 min on 32 vCPUs (Intel Xeon).", "Our DFT code, r²SCAN DFPT Γ-point phonons, permittivity and Born charges with their ground state (78 atoms, 16 k-points, further k-points of its own for the field's response): 7.1 min on 16 vCPUs (AMD EPYC).", "pydefect, finite-size charge corrections, 22 runs: 2 to 6 s each on 4 vCPUs, summing to 60 s.", "Its runs, timed or not, include those on the perfect crystal, and the semilocal search for the defect's structures."]}}